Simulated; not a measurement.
{"formula": "Ca3ZrSi2O9", "space_group": "P2_1/c", "property": "elastic stiffness", "method": {"name": "r²SCAN, from the stresses under strains of about 1% with the atoms relaxed, at 0 K", "program": "dft", "known_error": "In our tests of r²SCAN on semiconductors and insulators without moments, the bulk modulus was typically 6% from the measured one (167 crystals), and the shear modulus 4%, mostly too high (57)."}, "notes": ["The constants are the independent ones, in Voigt's notation, with x along a and y in the plane of a and b.", "The first three moduli are a polycrystal's, as Hill's means of Reuss's and Voigt's bounds, and they give the sound speeds and the Debye temperature. The hydrostatic bulk modulus is a single crystal's, in the limit of zero pressure. The minimum conductivity is Cahill's estimate of what vibrations alone would carry in the same solid fully disordered, at high temperature, and isn't the crystal's.", "An elastically stable crystal can still have unstable vibrations.", "The remaining notes are on the crystal's structure and ground state.", "The gap in r²SCAN is typically 20 to 30% too narrow, by our tests."], "structure": {"cell": {"a": 7.374, "b": 10.181, "c": 10.425, "beta": 91.09}, "sites": [["Ca", "4e", 0.1183, 0.1721, 0.0883], ["Ca", "4e", 0.3646, 0.0788, 0.3871], ["Ca", "4e", 0.3732, 0.6955, 0.4003], ["Zr", "4e", 0.1228, 0.5643, 0.1149], ["Si", "4e", 0.1674, 0.6234, 0.6833], ["Si", "4e", 0.4017, 0.1352, 0.809], ["O", "4e", 0.0856, 0.0047, 0.2532], ["O", "4e", 0.095, 0.111, 0.511], ["O", "4e", 0.1063, 0.7363, 0.2436], ["O", "4e", 0.1418, 0.6191, 0.5308], ["O", "4e", 0.3061, 0.5002, 0.2631], ["O", "4e", 0.3425, 0.6083, 0.0154], ["O", "4e", 0.3557, 0.235, 0.2246], ["O", "4e", 0.3792, 0.1679, 0.9585], ["O", "4e", 0.3834, 0.6063, 0.7265]], "relaxed_in": "r²SCAN", "starting_structure": "a measured one from the Crystallography Open Database"}, "values": {"bulk_modulus_GPa": 114, "shear_modulus_GPa": 57.7, "young_modulus_GPa": 148, "poisson_ratio": 0.28, "elastically_stable": true, "elastic_constants_GPa": {"C11": 208, "C12": 80.9, "C13": 70.2, "C22": 166, "C23": 76.3, "C33": 197, "C44": 60.3, "C55": 60.1, "C66": 59.1, "C15": 18.4, "C25": -8.7, "C35": 4.1, "C46": -0.1}, "density_g_per_cm3": 3.49, "hydrostatic_bulk_modulus_GPa": 113, "bulk_modulus_bounds_GPa": [113, 114], "shear_modulus_bounds_GPa": [56.6, 58.8], "universal_anisotropy_index": 0.2, "bulk_over_shear_modulus": 1.97, "young_moduli_along_x_y_z_GPa": [155, 116, 155], "linear_compressibilities_along_x_y_z_per_TPa": [2.54, 3.46, 2.84], "longitudinal_sound_speed_km_per_s": 7.38, "transverse_sound_speed_km_per_s": 4.06, "mean_sound_speed_km_per_s": 4.53, "debye_temperature_K": 573, "minimum_lattice_thermal_conductivity_W_per_m_K": 1.6}, "measured": ["Measured: density 3.46 g/cm³ (baghdadite, synthetic).", "Measured: density 3.48 g/cm³ (baghdadite, single crystal, natural, about 11% Ti on Zr site, X-ray density)."], "ground_state": {"method": "r²SCAN", "program": "dft", "energy_above_hull_meV_per_atom": 0, "magnetic_order": "none"}, "run_times": {"this_property": ["r²SCAN relaxation in a fixed cell for the elastic constants, 9 runs (60 atoms, 24 k-points): from 28 s (4 steps) to 55 s (6 steps) on 16 vCPUs (AMD EPYC), summing to 6.4 min."]}}